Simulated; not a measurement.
{"formula": "UPH", "space_group": "P-6m2", "property": "electric field gradients and quadrupole couplings", "method": {"name": "r²SCAN", "program": "dft", "known_error": "In our tests on 74 crystals, none a known magnet or with a U, 83 quadrupole couplings lay typically 10% from the measured ones, but small ones can be far off, and in four salts with nearly degenerate d orbitals Fe's Mössbauer splittings were mostly 1.6 to 3 times too large."}, "notes": ["The gradients are for atoms at rest. Vzz is the tensor's principal value of largest size. A coupling is the size of eQVzz/h, for the isotope's tabulated quadrupole moment Q (Stone, IAEA, INDC(NDS)-0833, 2021).", "Spin–orbit coupling is left out, which can move the gradients at and beside U. In our tests it moved some heavy elements' by next to nothing, and Bi's in Bi₂Se₃ by over half.", "The gradients are those of the magnetic state, whose order, uneven filling of the orbitals or slight distortion can give a site a gradient or an asymmetry that the structure's symmetry forbids. Where it makes a site's atoms differ, the largest is given. An NQR line leaves out the hyperfine field of that order, which would split it.", "Our tests had no ²H.", "The remaining notes are on the crystal's structure and ground state.", "A partly filled 5f shell has several states in r²SCAN, and a calculation can end in one that is up to 0.1 eV per atom above the lowest, with another gap and another ranking of the magnetic orders. In our tests, r²SCAN's volumes for metals with moments on uranium ran from 4% too small to 7% too large.", "DFT can miss strong correlation in the 5f bands of uranium, so the real states at the Fermi level may be quite different.", "r²SCAN can give a metal moments that are too large, or that the real one lacks, and can choose the wrong order."], "caution": "Some of these results are doubtful; see the notes after them.", "structure": {"cell": {"a": 3.849, "c": 3.73}, "sites": [["U", "1a", 0, 0, 0], ["P", "1d", "1/3", "2/3", 0.5], ["H", "1e", "2/3", "1/3", 0]], "relaxed_in": "r²SCAN", "starting_structure": "a calculated one, made by putting other elements into a structure from the Materials Project or the Crystallography Open Database and relaxing it with the learned potential PET-OMat"}, "values": {"sites": {"U": {"Vzz_1e21_V_per_m2": null}, "P": {"Vzz_1e21_V_per_m2": 0.31, "asymmetry": 0.0}, "H": {"Vzz_1e21_V_per_m2": -0.58, "asymmetry": 0.0, "Vzz_axis": "along c", "isotope": "2H", "quadrupole_coupling_size_MHz": 0.04, "highest_NQR_line_MHz": 0.03}}}, "ground_state": {"method": "r²SCAN", "program": "dft", "energy_above_hull_meV_per_atom": 63, "magnetic_order": "ferromagnetic"}, "notes_on_the_results": {"notes": ["In 10²¹ V/m², Vzz comes out as +14.8 (asymmetry 0.00) at U. That isn't given as a value, since the f shell may be partly filled, and this calculation can't be relied on for which of its orbitals are filled.", "At P, a coarser mesh of k-points may change the gradient by up to a quarter, or by 0.04 × 10²¹ V/m² where it is small.", "The remaining notes are on the crystal's structure and ground state.", "The crystal lies 63 meV per atom above another structure of this formula, one built by analogy with a form of CePH, in space group P6_3/mmc.", "The ground state's moments on uranium are the spins alone, without the orbital moments that spin–orbit coupling brings. The real moments on uranium, and their order, may be quite different, and in many such metals they vanish.", "Spin–orbit coupling takes the ground state's density of states at the Fermi level from 0.06 to 0.19 per eV per atom."]}, "run_times": {"this_property": ["r²SCAN single point with electric field gradients (3 atoms, 25,230 k-points, spin-polarised): 90 s on 16 vCPUs (Intel Xeon).", "r²SCAN single point with electric field gradients (3 atoms, 9,702 k-points, spin-polarised): 3.0 min on 4 vCPUs (Intel Xeon).", "Together these used 36 vCPU-minutes."]}}